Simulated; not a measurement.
{"formula": "Sr2MnPd3As4", "space_group": "P-4m2", "property": "Bader charges", "method": {"name": "r²SCAN, with Bader's analysis of the density", "program": "our DFT code", "known_error": "In our tests on over 100 crystals, our DFT code's and VASP's mean charges of an element differed by 0.01 e in the median, and by about 0.3 e at most, in perchlorates, where our DFT code's match a calculation with all the electrons."}, "notes": ["Sites are numbered by element in the order of the structure's list, and are given only where an element's atoms differ by 0.05 e or more.", "A Bader charge is not an oxidation state: in a salt it's usually smaller, and in an alloy it also counts how the atoms share the space.", "Our own script averages the atoms' charges, and gives any maximum of the density on a bond between two like atoms of a non-metal or metalloid to those atoms.", "Electrons between the atoms, as in an electride, count as an atom's unless the density has a maximum there.", "The remaining notes are on the crystal's structure and ground state.", "r²SCAN can give a metal moments that are too large, or that the real one lacks, and can choose the wrong order."], "values": {"mean_charges_e": {"Sr": 1.43, "Mn": 0.8, "Pd": -0.45, "As": -0.57}, "charges_of_unlike_sites_e": {"As1": -0.24, "As2": -0.25, "As3": -0.91}, "mean_basin_volumes_Å3": {"Sr": 18.4, "Mn": 14.4, "Pd": 20.4, "As": 22.4}}, "structure": {"cell": {"a": 4.406, "c": 10.39}, "sites": [["Sr", "2g", 0, 0.5, 0.257], ["Mn", "1a", 0, 0, 0], ["Pd", "1b", 0.5, 0.5, 0], ["Pd", "2g", 0, 0.5, 0.6188], ["As", "1c", 0.5, 0.5, 0.5], ["As", "1d", 0, 0, 0.5], ["As", "2g", 0, 0.5, 0.8651]], "relaxed_in": "r²SCAN", "starting_structure": "a calculated one from the Alexandria database"}, "ground_state": {"method": "r²SCAN", "program": "our DFT code", "energy_above_hull_meV_per_atom": 20, "magnetic_order": "antiferromagnetic"}, "run_times": {"this_property": ["Our DFT code, r²SCAN single point with Bader charges (20 atoms, 256 k-points, spin-polarised): 87 s on 16 vCPUs (AMD EPYC)."]}}